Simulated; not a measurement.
{"formula": "Rb3PaSn2S6", "space_group": "C2/m", "property": "refractive index and optical absorption", "method": {"name": "r²SCAN+rVV10 by independent particles, moved to HSE06's gap, without excitons, local fields, phonons or spin–orbit coupling", "program": "dft", "known_error": "In our tests on 54 crystals with direct gaps over 1.2 eV, it missed the refractive index measured below the gap by 3% on average, while Abbe numbers were about a quarter too high, and absorption near the edge was often only half the measured."}, "notes": ["If p, d or f levels of Pa form a band edge, spin–orbit coupling mixes them, which can brighten a weak or forbidden transition, though not one that parity forbids, and can shrink the spread between polarisations. r²SCAN+rVV10 misplaces the f levels of Pa, so the transitions from or to them are unreliable.", "The onsets share the error of HSE06's gap. In our three tests on gaps that end in an empty f level, HSE06 without spin–orbit coupling lay 0 to 1.1 eV above the measured optical gap.", "Coordinates of k are in the reciprocal axes of the conventional cell.", "The remaining notes are on the crystal's structure and ground state.", "Few compounds of Pa have been made, so a missing competing phase is likelier than usual.", "The gap in r²SCAN+rVV10 is typically 20 to 30% too narrow, by our tests.", "With spin–orbit coupling a gap in r²SCAN+rVV10 is usually too narrow, so it needn't be nearer the real one than the gap without."], "caution": "Some of these results are doubtful; see the notes after them.", "structure": {"cell": {"a": 7.285, "b": 12.579, "c": 7.798, "beta": 107.92}, "sites": [["Rb", "2a", 0, 0, 0], ["Rb", "4g", 0, 0.3233, 0], ["Pa", "2d", 0, 0.5, 0.5], ["Sn", "4h", 0, 0.1654, 0.5], ["S", "4i", 0.2586, 0, 0.6979], ["S", "8j", 0.2186, 0.3456, 0.6937]], "relaxed_in": "r²SCAN+rVV10", "starting_structure": "a calculated one from the Alexandria database"}, "values": {"refractive_index_at_long_wavelengths": 2.45, "electronic_permittivity": 6.02, "refractive_index_at_589_nm": 2.66, "refractive_index_at_589_nm_by_polarisation": {"perpendicular to the ab plane": 2.36, "along b": 2.79, "along a": 2.8}, "birefringence_at_long_wavelengths": 0.309, "birefringence_at_589_nm": 0.434, "abbe_number": null, "onset_of_direct_absorption_at_1_per_μm_eV": 2.62, "onset_above_band_gap_eV": 0.55, "onset_of_direct_absorption_at_10_per_μm_eV": 3.06, "direct_absorption_at_589_nm_per_μm": 0, "efficiency_of_an_ideal_solar_cell_0.5_μm_thick_by_direct_absorption_percent": 8.8}, "ground_state": {"method": "r²SCAN+rVV10", "program": "dft", "energy_above_hull_meV_per_atom": 0, "magnetic_order": "none"}, "notes_on_the_results": {"notes": ["Every transition is moved up by 0.86 eV, which makes the least direct gap 2.18 eV, as in HSE06. The band gap in HSE06 is 2.07 eV, and without phonons nothing is absorbed between the two.", "The transition across r²SCAN+rVV10's least direct gap, at the zone-boundary point k = (0, 0, 0.5), is forbidden or nearly so: its Kane energy 2|p|²/m is under 0.01 eV. The first transition at that point whose mean Kane energy is 1 eV or more lies 2.06 eV higher.", "Direct absorption that is under 1 per μm, but can still matter in a thick piece, begins at the least direct gap of 2.18 eV.", "Some polarisation reaches 1 per μm at 2.60 eV, and at 2.70 eV all of them do, a spread of 0.10 eV. The first polarisation lies at 5° from a and the last perpendicular to the ab plane, 88° apart.", "Up to 9 eV, the mean ε₂, smoothed by 0.1 eV, has peaks of 2.0 at 3.2 eV, 11 at 4.2 eV, 9.5 at 5.9 eV and 8.2 at 6.8 eV.", "The mean index rises by 0.2392 from 656 to 486 nm, for an Abbe number of 6.9, which doesn't count, since the crystal absorbs at or near those wavelengths.", "Sunlight (AM1.5G) offers 13.1 mA/cm² above the band gap of 2.07 eV, of which a film 500 nm thick on a mirror, with no reflection at its front, absorbs 5.5 by direct transitions. With only the radiative loss of a perfect absorber with that gap, a film's efficiency would be 8.8%.", "Spin–orbit coupling, which is left out, narrows the least direct gap by 0.10 eV, and may move the onsets by as much. The absorption at 589 nm could then be much stronger."]}, "run_times": {"this_property": ["HSE06 single point with band energies (12 atoms, 45 k-points, bands at 7 k-points): 4.1 min on 16 vCPUs (Intel Xeon).", "r²SCAN+rVV10 single point with independent-particle optics (12 atoms, 60 k-points, 30-point k-mesh for the optics, 125 bands, k·p interpolation between the k-points): 1.8 min on 4 vCPUs (Intel Xeon).", "r²SCAN+rVV10 single point with independent-particle optics (12 atoms, 60 k-points, 1 k-point for the optics, 31 empty bands): 61 s on 4 vCPUs (Intel Xeon).", "Together these used 77 vCPU-minutes."]}}